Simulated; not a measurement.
{"formula": "CuMg14NiO16", "space_group": "P4/mmm", "property": "electronic permittivity and Born charges", "method": {"name": "HSE06 perturbation theory, with the ions held, on the structure from r²SCAN+U (U = 2.4 eV on Ni), in its magnetic order and averaged over that order's domains", "program": "dft", "known_error": "In our tests of HSE06 on 15 magnetic insulators, beside four in which it gave no value or didn't finish, the electronic permittivity was typically 6% from the measured one, and no crystal's mean error was much over 10%, except in two compounds of Eu, whose values were 20 and 51% too high."}, "notes": ["The indices and the reflectance, at normal incidence, hold well below the gap and above the vibrations, and the polarisability is by Clausius and Mossotti's relation. A single permittivity is a mean over directions, and the single index and the reflectance follow from the mean electronic permittivity. The principal indices are listed lowest first, and the birefringence is their spread.", "Tensors have x along a and y in the plane of a and b, and a Born tensor is that of the atom at its site's listed position, with a row for each direction of the field. An element's sites are numbered in the structure's order.", "The structure's stability wasn't tested in HSE06.", "The remaining notes are on the crystal's structure and ground state.", "r²SCAN binds monovalent Cu in oxides too weakly against divalent Cu and the metal, by about 0.1 eV for each Cu atom in our test against measurement. So it makes Cu₂O unstable against CuO and Cu, though the real one is stable.", "r²SCAN+U can choose the wrong magnetic order, or give one to a crystal that really has none."], "caution": "Some of these results are doubtful; see the notes after them.", "structure": {"cell": {"a": 8.416, "c": 4.196}, "sites": [["Cu", "1a", 0, 0, 0], ["Mg", "2f", 0, 0.5, 0], ["Mg", "4j", 0.25, 0.25, 0], ["Mg", "4m", 0.2496, 0, 0.5], ["Mg", "4o", 0.251, 0.5, 0.5], ["Ni", "1c", 0.5, 0.5, 0], ["O", "1b", 0, 0, 0.5], ["O", "1d", 0.5, 0.5, 0.5], ["O", "2e", 0, 0.5, 0.5], ["O", "4k", 0.2498, 0.2498, 0.5], ["O", "4l", 0.2527, 0, 0], ["O", "4n", 0.2491, 0.5, 0]], "relaxed_in": "r²SCAN+U (U = 2.4 eV on Ni)", "starting_structure": "a calculated one from the Materials Project"}, "values": {"electronic_permittivity": 3.26, "refractive_index": 1.8, "principal_refractive_indices": [1.79, 1.79, 1.832], "birefringence": 0.042, "reflectance_below_the_gap": 0.082, "electronic_polarisability_Å3_per_formula_unit": 30.4, "electronic_permittivity_tensor": [[3.2, 0, 0], [0, 3.2, 0], [0, 0, 3.36]], "born_charges_e": [{"site": "Cu", "mean": 2.05, "tensor": [[1.94, 0, 0], [0, 1.94, 0], [0, 0, 2.29]]}, {"site": "Mg1", "mean": 2.13, "tensor": [[2.18, 0, 0], [0, 2.22, 0], [0, 0, 1.99]]}, {"site": "Mg2", "mean": 2.0, "tensor": [[2.01, 0.18, 0], [0.18, 2.01, 0], [0, 0, 1.99]]}, {"site": "Mg3", "mean": 2.0, "tensor": [[2.01, 0, 0], [0, 1.99, 0], [0, 0, 2.0]]}, {"site": "Mg4", "mean": 2.01, "tensor": [[2.01, 0, 0], [0, 2.0, 0], [0, 0, 2.01]]}, {"site": "Ni", "mean": 1.89, "tensor": [[1.82, 0, 0], [0, 1.82, 0], [0, 0, 2.02]]}, {"site": "O1", "mean": -2.02, "tensor": [[-1.71, 0, 0], [0, -1.71, 0], [0, 0, -2.64]]}, {"site": "O2", "mean": -1.99, "tensor": [[-1.71, 0, 0], [0, -1.71, 0], [0, 0, -2.54]]}, {"site": "O3", "mean": -2.06, "tensor": [[-2.08, 0, 0], [0, -2.11, 0], [0, 0, -2.0]]}, {"site": "O4", "mean": -1.98, "tensor": [[-1.98, -0.07, 0], [-0.07, -1.98, 0], [0, 0, -1.98]]}, {"site": "O5", "mean": -2.03, "tensor": [[-2.27, 0, 0], [0, -1.91, 0], [0, 0, -1.92]]}, {"site": "O6", "mean": -2.01, "tensor": [[-2.25, 0, 0], [0, -1.91, 0], [0, 0, -1.89]]}]}, "ground_state": {"method": "r²SCAN+U", "program": "dft", "energy_above_hull_meV_per_atom": 17, "magnetic_order": "antiferromagnetic"}, "notes_on_the_results": {"notes": ["Where the gap without exact exchange is narrow or closed, as it is here, HSE06's electronic permittivity can be far off.", "The remaining notes are on the crystal's structure and ground state.", "A distortion to a lower symmetry strains the crystal by up to 0.8% and shifts atoms by up to 0.07 Å, which is averaged out in the structure that is given.", "The crystal has moments on Cu, which has no U, and in our tests on such compounds the gap in r²SCAN+U was typically a third of HSE06's."]}, "run_times": {"this_property": ["HSE06 single point (64 atoms, 3×3×3 k-mesh, spin-polarised): 2.1 min on 16 vCPUs (AMD EPYC).", "HSE06 DFPT permittivity and Born charges with their ground state (64 atoms, 3×3×3 k-mesh, further k-points of its own for the field's response, spin-polarised): 23 min on 32 vCPUs (AMD EPYC).", "Together these used 13 vCPU-hours."]}}